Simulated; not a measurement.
{"formula": "Sc5NiGa4", "space_group": "P4/mmm", "property": "electric field gradients and quadrupole couplings", "method": {"name": "r²SCAN", "program": "our DFT code", "known_error": "In our tests on 74 crystals, 83 quadrupole couplings of various elements lay typically 10% from the measured ones, and within 25% four times in five, though small ones can be far off."}, "notes": ["The gradients are for atoms at rest. Vzz is the tensor's principal value of largest size. A coupling is the size of eQVzz/h, for the isotope's tabulated quadrupole moment Q (Stone, IAEA, INDC(NDS)-0833, 2021). A site's number counts its element's sites in the structure's order.", "The gradient at Ni is less sure than the known error says. In our repeats of gradients over 0.3 × 10²¹ V/m² that passed our other checks, our DFT code's and VASP's sizes differed by over a quarter at 17 of 48 sites of Ni and 12 of 44 of Ir, against 4% of all others."], "caution": "Some of these results are doubtful; see the notes after them.", "structure": {"cell": {"a": 3.272, "c": 16.827}, "sites": [["Sc", "1a", 0, 0, 0], ["Sc", "2g", 0, 0, 0.2065], ["Sc", "2g", 0, 0, 0.411], ["Ni", "1d", 0.5, 0.5, 0.5], ["Ga", "2h", 0.5, 0.5, 0.1032], ["Ga", "2h", 0.5, 0.5, 0.3092]], "relaxed_in": "r²SCAN", "starting_structure": "a calculated one from the Alexandria database"}, "values": {"sites": {"Sc1": {"Vzz_1e21_V_per_m2": 0.23, "asymmetry": 0.0, "isotope": "45Sc", "quadrupole_coupling_size_MHz": 1.24, "highest_NQR_line_MHz": 0.267}, "Sc2": {"Vzz_1e21_V_per_m2": 0.29, "asymmetry": 0.0, "isotope": "45Sc", "quadrupole_coupling_size_MHz": 1.55, "highest_NQR_line_MHz": 0.331}, "Sc3": {"Vzz_1e21_V_per_m2": 0.7, "asymmetry": 0.0, "isotope": "45Sc", "quadrupole_coupling_size_MHz": 3.75, "highest_NQR_line_MHz": 0.803}, "Ni": {"Vzz_1e21_V_per_m2": -0.27, "asymmetry": 0.0, "isotope": "61Ni", "quadrupole_coupling_size_MHz": 1.04, "highest_NQR_line_MHz": 0.521}, "Ga1": {"Vzz_1e21_V_per_m2": -1.44, "asymmetry": 0.0, "Vzz_axis": "along c", "isotope": "69Ga", "quadrupole_coupling_size_MHz": 5.94, "highest_NQR_line_MHz": 2.97}, "Ga2": {"Vzz_1e21_V_per_m2": -1.32, "asymmetry": 0.0, "Vzz_axis": "along c (towards a neighbouring Ni)", "isotope": "69Ga", "quadrupole_coupling_size_MHz": 5.45, "highest_NQR_line_MHz": 2.73}}}, "ground_state": {"method": "r²SCAN", "program": "our DFT code", "energy_above_hull_meV_per_atom": 59, "magnetic_order": "none"}, "notes_on_the_results": {"notes": ["By Löwdin's projections, Ga1's p orbital along the axis of Vzz holds 0.86 electrons, and the two across it 0.82 each on average; Ga2's p orbital along the axis of Vzz holds 0.93 electrons, and the two across it 0.83 each on average. These counts move charge from anions to cations, so they compare only between sites with like neighbours, and to about 0.03 electron. In our tests an imbalance of under 0.2 electron followed the gradient poorly.", "At Sc1, Sc2, Sc3 and Ni, a coarser mesh of k-points may change the gradient by up to a quarter, or by 0.04 × 10²¹ V/m² where it is small."]}, "run_times": {"this_property": ["Our DFT code, r²SCAN single point with electric field gradients (10 atoms, 2,166 k-points): 20 s on 16 vCPUs (AMD EPYC).", "Our DFT code, r²SCAN single point with electric field gradients (10 atoms, 1,024 k-points): 64 s on 4 vCPUs (Intel Xeon).", "Our DFT code, r²SCAN single point (10 atoms, 484 k-points): 28 s on 4 vCPUs (AMD EPYC).", "Together these used 11 vCPU-minutes."]}}